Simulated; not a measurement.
{"formula": "Na2BaSi2O6", "space_group": "P2_1", "property": "refractive index and optical absorption", "method": {"name": "r²SCAN by independent particles, moved to HSE06's gap, without excitons, local fields, phonons or spin–orbit coupling", "program": "dft", "known_error": "In our tests on 54 crystals with direct gaps over 1.2 eV, it missed the refractive index measured below the gap by 3% on average, while Abbe numbers were about a quarter too high, and absorption near the edge was often only half the measured."}, "notes": ["The onsets share the error of HSE06's gap. In our tests on 19 crystals other than halides to which it gave over 6 eV, HSE06 missed the measured gap, mostly an edge of absorption, by 0.65 eV on average, and was usually too narrow.", "The remaining notes are on the crystal's structure and ground state.", "The gap in r²SCAN is typically 20 to 30% too narrow, by our tests."], "structure": {"cell": {"a": 5.708, "b": 4.77, "c": 11.366, "beta": 91.47}, "sites": [["Na", "2a", 0.1818, -0.0022, 0.4851], ["Na", "2a", 0.3006, 0.5, 0.3211], ["Ba", "2a", 0.2518, 1.0121, 0.0971], ["Si", "2a", 0.2206, 0.9488, 0.8042], ["Si", "2a", 0.3218, 0.4567, 0.652], ["O", "2a", 0.0128, 0.5282, 0.1276], ["O", "2a", 0.1739, 0.6247, 0.7549], ["O", "2a", 0.2248, 0.5182, 0.5214], ["O", "2a", 0.2532, 0.1224, 0.679], ["O", "2a", 0.4024, 0.002, 0.3221], ["O", "2a", 0.4572, 0.9756, 0.8826]], "relaxed_in": "r²SCAN", "starting_structure": "a measured one from the Crystallography Open Database"}, "values": {"refractive_index_at_long_wavelengths": 1.6, "electronic_permittivity": 2.57, "refractive_index_at_589_nm": 1.62, "refractive_index_at_589_nm_by_polarisation": {"along b": 1.61, "at 19° from a": 1.61, "at 21° from c": 1.63}, "birefringence_at_long_wavelengths": 0.021, "birefringence_at_589_nm": 0.022, "abbe_number": 63, "onset_of_direct_absorption_at_1_per_μm_eV": 6.67, "onset_above_band_gap_eV": 0.6, "onset_of_direct_absorption_at_10_per_μm_eV": 7.45, "direct_absorption_at_589_nm_per_μm": 0, "efficiency_of_an_ideal_solar_cell_0.5_μm_thick_by_direct_absorption_percent": 0.0}, "ground_state": {"method": "r²SCAN", "program": "dft", "energy_above_hull_meV_per_atom": 8, "magnetic_order": "none"}, "notes_on_the_results": {"notes": ["Every transition is moved up by 1.04 eV, which makes the least direct gap 6.07 eV, as in HSE06. That is also its band gap.", "The transition across r²SCAN's least direct gap, at Γ, is weak: its Kane energy 2|p|²/m is 0.19 eV, as a mean over polarisations. The first transition at that point whose mean Kane energy is 1 eV or more lies 0.74 eV higher.", "Direct absorption that is under 1 per μm, but can still matter in a thick piece, begins at the least direct gap of 6.07 eV.", "Some polarisation reaches 1 per μm at 6.42 eV, and at 6.82 eV all of them do, a spread of 0.40 eV. The first polarisation lies at 20° from a and the last along c, 71° apart.", "Up to 13 eV, the mean ε₂, smoothed, has a peak of 2.7 at 9.6 eV."]}, "run_times": {"this_property": ["HSE06 single point with band energies (22 atoms, 18 k-points, bands at 6 k-points): 18 s on 16 vCPUs (AMD EPYC).", "r²SCAN single point with independent-particle optics, 2 runs (22 atoms, 60 k-points): 29 s (1 k-point for the optics, 52 empty bands) and 10 min (77 empty bands) on 4 vCPUs (AMD EPYC).", "Together these used 47 vCPU-minutes."]}}